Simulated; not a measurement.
{"formula": "(C12H14N2)Br2", "space_group": "P-1", "property": "orbital make-up of the electronic states", "method": {"name": "r²SCAN+rVV10, with Löwdin's projections of the states", "program": "our DFT code", "known_error": "In our tests on 61 crystals, our DFT code and VASP agreed within 0.05 eV on a centre and 1 point on a share nine times in ten, but another choice of orbitals often changes a share by 10 to 60% of itself, and typically moves a centre by 0.1 eV, or by 0.3 for an early metal's d and 0.7 for a metal's p."}, "notes": ["Our DFT code projects the states on free atoms' orbitals, made orthogonal by Löwdin's method, and our own script averages over energy, so counts and shares are approximate.", "A shell's centre is the mean energy of the middle 80% of its filled states, over all its element's atoms, and its marks are the means around their 10% and 90% points. Its count includes its share of the bonds, so a formally empty shell has one too.", "What a shell has below the lowest energy that is counted, as in the 2s bands of N, O and F, is left out, so its count can be short.", "Energies are from the valence-band top, and states are counted down to −12 eV. A shell may have gaps between its marks, so its centre is a mean and needn't be a level. Weight in a distant band can pull a mark far out, and the centre too.", "The shares of the highest filled and the lowest empty state are means over any states that are degenerate with them. Those within 0.3 eV can differ, since a flatter band nearby can outweigh that state.", "The rest of the states lies in shells that aren't named, such as most elements' outer s, or in no orbital, as between the atoms.", "These states are calculated without spin–orbit coupling, which would split Br 4p.", "The remaining notes are on the crystal's structure and ground state.", "In a crystal of molecules, the gap in r²SCAN+rVV10 was typically 35 to 45% narrower than by G₀W₀ in our tests."], "values": {"filled_shells": {"C 2p": {"electrons_per_atom": 2.7, "centre_eV": -5.48, "lower_mark_eV": -9.1, "upper_mark_eV": -2.2}, "H 1s": {"electrons_per_atom": 0.7, "centre_eV": -6.1, "lower_mark_eV": -9.5, "upper_mark_eV": -4.0}, "N 2p": {"electrons_per_atom": 2.5, "centre_eV": -6.1, "lower_mark_eV": -8.8, "upper_mark_eV": -2.7}, "Br 4p": {"electrons_per_atom": 5.8, "centre_eV": -0.22, "lower_mark_eV": -0.4, "upper_mark_eV": -0.1}}, "shares_within_0.3_eV_of_the_valence_band_top_percent": {"Br 4p": 93, "C 2p": 4, "N 2p": 1, "the rest": 2}, "shares_within_0.3_eV_of_the_conduction_band_bottom_percent": {"C 2p": 74, "N 2p": 19, "Br 4p": 2, "H 1s": 1, "the rest": 4}, "shares_of_the_highest_filled_state_percent": {"Br 4p": 91, "C 2p": 4, "N 2p": 3, "the rest": 1}, "shares_of_the_lowest_empty_state_percent": {"C 2p": 75, "N 2p": 18, "Br 4p": 1, "H 1s": 1, "the rest": 5}}, "structure": {"cell": {"a": 5.421, "b": 6.558, "c": 9.623, "alpha": 78.02, "beta": 83.79, "gamma": 69.86}, "sites": [["C", "2i", 0.0227, 0.1107, 0.2038], ["C", "2i", 0.0903, 0.8954, 0.544], ["C", "2i", 0.1485, 0.1769, 0.0797], ["C", "2i", 0.2041, 0.2935, 0.3291], ["C", "2i", 0.3099, 0.3014, 0.0814], ["C", "2i", 0.3391, 0.3589, 0.2078], ["H", "2i", 0.1017, 0.9915, 0.7863], ["H", "2i", 0.1578, 0.7587, 0.4859], ["H", "2i", 0.1238, 0.1331, -0.019], ["H", "2i", 0.2606, 0.926, 0.5745], ["H", "2i", 0.2167, 0.3325, 0.4319], ["H", "2i", 0.4093, 0.3503, -0.0172], ["H", "2i", 0.4591, 0.4583, 0.2164], ["N", "2i", 0.0518, 0.1709, 0.3252], ["Br", "2i", 0.3369, 0.2787, 0.6949]], "relaxed_in": "r²SCAN+rVV10", "starting_structure": "a measured one from the Crystallography Open Database"}, "ground_state": {"method": "r²SCAN+rVV10", "program": "our DFT code", "energy_above_hull_meV_per_atom": 214, "magnetic_order": "none"}, "notes_on_the_results": {"notes": ["The remaining notes are on the crystal's structure and ground state.", "Its volume ends 6% smaller than in the measured structure from which it began. The calculation leaves out thermal and zero-point expansion."]}, "run_times": {"this_property": ["Our DFT code, r²SCAN+rVV10 single point with density of states (30 atoms, 60 k-points, 594-point k-mesh for the density of states): 42 s on 16 vCPUs (AMD EPYC)."]}}